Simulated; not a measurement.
{"formula": "HfOsSi", "space_group": "Ima2", "property": "plasma frequency and Fermi velocity", "method": {"name": "r²SCAN", "program": "The DFT code and BoltzTraP2 26.3.1", "known_error": "In our tests on 28 metals, its plasma frequencies missed the measured ones by 13% in the median and were mostly too high, most of all in the magnets Fe and FeSn, at 1.7 and 2.6 times the measured."}, "notes": ["BoltzTraP2 interpolated the bands from 320 irreducible k-points. The sums over the Fermi surface are at 300 K, without spin–orbit coupling. The plasma frequency is Drude's, unscreened. All electrons are taken to have one mean free path λ, which isn't calculated. Correlations that make electrons heavier are left out."], "values": {"plasma_frequency_eV": 2.46, "rms_fermi_velocity_1e5_m_per_s": 3.86, "resistivity_times_mean_free_path_1e-16_ohm_m2": 33.9, "lowest_plasma_frequency_eV": 1.6, "highest_plasma_frequency_eV": 3.57, "resistivity_times_mean_free_path_along_best_axis_1e-16_ohm_m2": 18.0, "resistivity_times_mean_free_path_along_worst_axis_1e-16_ohm_m2": 70.8}, "structure": {"cell": {"a": 7.383, "b": 11.429, "c": 6.633}, "sites": [["Hf", "4b", 0.25, 0.0032, 0], ["Hf", "4b", 0.25, 0.2201, 0.3556], ["Hf", "4b", 0.25, 0.6976, 0.8781], ["Os", "4a", 0, 0, 0.3337], ["Os", "8c", 0.0271, 0.6243, 0.2049], ["Si", "4b", 0.25, 0.0252, 0.5888], ["Si", "8c", 0.0063, 0.6674, 0.5789]], "relaxed_in": "r²SCAN", "starting_structure": "a calculated one from the Materials Project"}, "ground_state": {"method": "r²SCAN", "program": "dft", "energy_above_hull_meV_per_atom": 0, "magnetic_order": "none"}, "notes_on_the_results": {"notes": ["The plasma frequency is 3.57 eV along a, 1.68 along b and 1.60 along c, with a root mean square of 2.46. On their own k-mesh, these sums have 0.24 states per eV and atom at the Fermi level.", "The resistivity times λ is 18.0 × 10⁻¹⁶ Ω m² along a, 52.9 along c and 70.8 along b, with a harmonic mean of 33.9."]}, "run_times": {"this_property": ["r²SCAN single point with band energies, 5 runs (18 atoms, 180 k-points): from 26 s (bands at 54 k-points) to 1.7 min (bands at 320 k-points) on 16 vCPUs (AMD EPYC), summing to 5.5 min.", "BoltzTraP2, band interpolation and Boltzmann transport, 3 runs (18 atoms, 6 bands): from 2 s (129 irreducible k-points) to 4 s (320 irreducible k-points) on 4 vCPUs (AMD EPYC), summing to 9 s.", "Together these used 89 vCPU-minutes."]}}